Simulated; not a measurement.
{"formula": "C10H6Cl2N2O2", "space_group": "P2_1/c", "property": "electric field gradients and quadrupole couplings", "method": {"name": "r²SCAN+rVV10", "program": "dft", "known_error": "In our tests on 74 crystals, 83 quadrupole couplings of various elements lay typically 10% from the measured ones, and within 25% four times in five, though small ones can be far off."}, "notes": ["The gradients are for atoms at rest. Vzz is the tensor's principal value of largest size. A coupling is the size of eQVzz/h, for the isotope's tabulated quadrupole moment Q (Stone, IAEA, INDC(NDS)-0833, 2021). A site's number counts its element's sites in the structure's order.", "Our tests had no ²H, and no ¹⁴N in a molecule. Where water or a CH₃, NH₃ or NH₄ group turns, a measured coupling is an average, and can be far smaller.", "The remaining notes are on the crystal's structure and ground state.", "In a crystal of molecules, the gap in r²SCAN+rVV10 was typically 35 to 45% narrower than by G₀W₀ in our tests."], "caution": "Some of these results are doubtful; see the notes after them.", "values": {"sites": {"C1": {"Vzz_1e21_V_per_m2": -1.96, "asymmetry": 0.33}, "C2": {"Vzz_1e21_V_per_m2": -3.35, "asymmetry": 0.83}, "C3": {"Vzz_1e21_V_per_m2": 2.04, "asymmetry": 0.37}, "C4": {"Vzz_1e21_V_per_m2": -3.23, "asymmetry": 0.44}, "C5": {"Vzz_1e21_V_per_m2": 4.66, "asymmetry": 0.48}, "H1": {"Vzz_1e21_V_per_m2": 2.56, "asymmetry": 0.04, "isotope": "2H", "quadrupole_coupling_size_MHz": 0.177, "highest_NQR_line_MHz": 0.135}, "H2": {"Vzz_1e21_V_per_m2": 2.86, "asymmetry": 0.05, "isotope": "2H", "quadrupole_coupling_size_MHz": 0.198, "highest_NQR_line_MHz": 0.151}, "H3": {"Vzz_1e21_V_per_m2": 2.76, "asymmetry": 0.06, "isotope": "2H", "quadrupole_coupling_size_MHz": 0.191, "highest_NQR_line_MHz": 0.146}, "O": {"Vzz_1e21_V_per_m2": 13.7, "asymmetry": 0.27, "isotope": "17O", "quadrupole_coupling_size_MHz": 8.48, "highest_NQR_line_MHz": 2.51}, "N": {"Vzz_1e21_V_per_m2": -7.77, "asymmetry": 0.04, "isotope": "14N", "quadrupole_coupling_size_MHz": 3.84, "highest_NQR_line_MHz": 2.92}, "Cl": {"Vzz_1e21_V_per_m2": 36.8, "asymmetry": 0.05, "Vzz_axis": "towards a neighbouring C", "isotope": "35Cl", "quadrupole_coupling_size_MHz": 72.6, "highest_NQR_line_MHz": 36.3}}}, "structure": {"cell": {"a": 7.307, "b": 4.299, "c": 17.204, "beta": 113.64}, "sites": [["C", "4e", 0.0141, 0.098, 0.078], ["C", "4e", 0.1381, 0.7, 0.4986], ["C", "4e", 0.1602, 0.6119, 0.5789], ["C", "4e", 0.1699, 0.5873, 0.8908], ["C", "4e", 0.2682, 0.108, 0.3487], ["H", "4e", 0.1598, 0.2138, 0.2911], ["H", "4e", 0.2766, 0.6966, 0.6367], ["H", "4e", 0.3651, 0.2194, 0.8918], ["O", "4e", 0.2565, 0.5989, 0.9775], ["N", "4e", 0.0127, 0.7413, 0.3552], ["Cl", "4e", 0.4255, 0.6326, 0.8142]], "relaxed_in": "r²SCAN+rVV10", "starting_structure": "a measured one from the Crystallography Open Database"}, "ground_state": {"method": "r²SCAN+rVV10", "program": "dft", "energy_above_hull_meV_per_atom": 312, "magnetic_order": "none"}, "notes_on_the_results": {"notes": ["Among the atoms of Cl, Vzz lies along 2 different directions.", "By Löwdin's projections, Cl's p orbital along the axis of Vzz holds 1.27 electrons, and the two across it 1.96 each on average. These counts move charge from anions to cations, so they compare only between sites with like neighbours, and to about 0.03 electron. In our tests such counts followed large changes of a gradient, but not always those of about 10%.", "Where the asymmetry is near 1, Vzz's sign and axis say little."]}, "run_times": {"this_property": ["r²SCAN+rVV10 single point with electric field gradients (44 atoms, 84 k-points): 20 s on 16 vCPUs (AMD EPYC).", "r²SCAN+rVV10 single point (44 atoms, 84 k-points): 20 s on 16 vCPUs (AMD EPYC).", "Together these used 11 vCPU-minutes."]}}